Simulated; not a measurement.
{"formula": "HfV2", "space_group": "Fd-3m", "property": "relaxed structure and ground state", "method": {"name": "vdW-DF2", "program": "VASP 6.6.1", "in_general": "The crystal is relaxed with density functional theory in VASP, a plane-wave PAW code, using vdW-DF2, a nonlocal van der Waals functional, with spin. DFT starts from a learned potential's guess (PET-MAD or PET-OMat) where that lies near the starting structure, and from the starting structure too where the guess goes far. A few collinear magnetic orders are tried wherever a moment survives, and the relaxation keeps the starting symmetry unless such an order lowers it. All this is at 0 K, for perfectly ordered crystals, without zero-point energy, spin–orbit coupling or a Hubbard U. VASP gives the energies, forces and stresses, and our own optimiser moves the atoms and the cell, with the stress corrected for the finite cutoff."}, "values": {"volume_Å3_per_atom": 17.09, "density_g_per_cm3": 9.08, "formation_energy_eV_per_atom": 0.032, "band_gap_eV": 0.0, "magnetic_order": "none"}, "structure": {"origin_choice": 2, "cell": {"a": 7.43}, "sites": [["Hf", "8a", 0.125, 0.125, 0.125], ["V", "16d", 0.5, 0.5, 0.5]], "relaxed_in": "vdW-DF2", "starting_structure": "a measured one from the Crystallography Open Database", "before_relaxation": {"space_group": "Fd-3m", "origin_choice": 2, "cell": {"a": 7.387}, "sites": [["Hf", "8a", 0.125, 0.125, 0.125], ["V", "16d", 0.5, 0.5, 0.5]]}}, "measured": ["Measured at an unlisted temperature: a = 7.387 Å (Rapp and Benediktsson, Physics Letters A 74, 449, 1979; COD 1538991). The relaxed volume is 1.8% larger."], "notes_on_the_results": {"notes": ["Relaxed HfV₂: space group Fd-3m, 6 atoms in the primitive cell, 17.09 Å³ per atom, 9.08 g/cm³", "Neighbours: Hf has 12 V at 3.08 Å and 4 Hf at 3.22 Å. V has 6 V at 2.63 Å and 6 Hf at 3.08 Å [icosahedron].", "Formation energy: 0.032 eV per atom, from hcp Hf (space group P6_3/mmc) and bcc V (space group Im-3m).", "Magnetism: no moments. No lower state came from starting with parallel or opposed spins. The first, coarse run had moments, which died in the relaxation.", "Band gap (vdW-DF2): none, so it is a metal. The density of states at the Fermi level, averaged over about 0.1 eV, is 2.63 per eV per atom."]}, "run_times": {"this_calculation": ["VASP, vdW-DF2 single point, 10 runs: from 33 s (6 atoms, 6×6×6 k-mesh, light settings) to 4.0 min (12 atoms, 108 k-points, spin-polarised, light settings) on 16 vCPUs (AMD EPYC), summing to 16 min.", "The learned potential PET-OMat, finite-difference Hessian to precondition DFT's relaxation, 2 runs (6 atoms): 9 to 11 s each on 4 vCPUs (AMD EPYC).", "VASP, vdW-DF2 relaxation, 2 runs (6 atoms, 6×6×6 k-mesh, spin-polarised, 3 steps): 3.0 to 5.8 min each on 16 vCPUs (Intel Xeon).", "VASP, vdW-DF2 single point with band energies (6 atoms, 432 k-points, bands at 45 k-points): 58 s on 16 vCPUs (AMD EPYC).", "Together these used 7.0 vCPU-hours."]}}